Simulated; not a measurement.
{"formula": "Zr2Ni2InBi", "space_group": "I-42d", "property": "effective masses", "method": {"name": "r²SCAN without spin–orbit coupling or phonons, as the bare bands' conductivity masses, averaged over each edge's carriers at 300 K", "program": "The DFT code and BoltzTraP2 26.3.1", "known_error": "We have no test on the edges of a gap that may lie between d levels, whose masses depend strongly on the functional."}, "notes": ["A carrier's mass is the harmonic mean over directions.", "The distance to the next band is the least at one k-point, among the states within 0.1 eV of the edge.", "Spin–orbit coupling on its heavy atoms can change the masses markedly.", "Spin–orbit coupling splits a degenerate valence top, and can make the holes' density-of-states mass lighter.", "The remaining notes are on the crystal's structure and ground state.", "Without spin–orbit coupling, the gap in r²SCAN of a compound of Pb, Bi or Po can be far wider than the real one, as it is in PbTe and Bi₂Te₃."], "structure": {"cell": {"a": 6.171, "c": 12.371}, "sites": [["Zr", "8c", 0, 0, 0.2443], ["Ni", "8d", 0.2502, 0.25, 0.125], ["In", "4a", 0, 0, 0], ["Bi", "4b", 0, 0, 0.5]], "relaxed_in": "r²SCAN", "starting_structure": "a calculated one from the Open Quantum Materials Database"}, "values": {"electron_mass_mₑ": 0.63, "electron_masses_by_direction_mₑ": {"in the ab plane": 0.64, "along c": 0.61}, "electron_density_of_states_mass_mₑ": 1.6, "effective_density_of_conduction_states_at_300_K_per_cm3": 5.1e+19, "conduction_bottom_at": "Γ", "distance_to_the_next_conduction_band_eV": 0.0, "hole_mass_mₑ": 1.0, "hole_masses_by_direction_mₑ": {"in the ab plane": 1.0, "along c": 1.1}, "hole_density_of_states_mass_mₑ": 3.1, "effective_density_of_valence_states_at_300_K_per_cm3": 1.4e+20, "valence_top_at": "Γ", "distance_to_the_next_valence_band_eV": 0.0}, "ground_state": {"method": "r²SCAN", "program": "dft", "energy_above_hull_meV_per_atom": 0, "magnetic_order": "none"}, "notes_on_the_results": {"notes": ["Two bands meet at the valence top."]}, "run_times": {"this_property": ["r²SCAN single point with band energies (12 atoms, 5×5×5 k-mesh, bands at 30 k-points): 25 s on 4 vCPUs (AMD EPYC).", "r²SCAN single point with band energies, 5 runs (12 atoms, 5×5×5 k-mesh): from 19 s (bands at 162 k-points) to 41 s (bands at 320 k-points) on 16 vCPUs (AMD EPYC), summing to 2.4 min.", "BoltzTraP2, band interpolation and Boltzmann transport (12 atoms, 9 bands, 667 irreducible k-points): 18 s on 4 vCPUs (AMD EPYC).", "Together these used 42 vCPU-minutes."]}}